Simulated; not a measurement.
{"formula": "CrRuIr2", "space_group": "P4/mmm", "property": "Mössbauer parameters", "of": {"nucleus": "193Ir"}, "method": {"name": "r²SCAN", "program": "dft", "known_error": "These runs use the DFT code's usual PAW data, as the ground state did."}, "notes": ["The hyperfine field rests on the calculated magnetic order, leaves out its orbital and dipolar parts, which can be as large, and isn't given as a value. It has hardly been tested at this nucleus, and may be several times off.", "Spin–orbit coupling is left out, which can move the gradients at and beside Ir. In our tests it moved some heavy elements' by next to nothing, and Bi's in Bi₂Se₃ by over half.", "The gradients are those of the magnetic state, whose order, uneven filling of the orbitals or slight distortion can give a site a gradient or an asymmetry that the structure's symmetry forbids.", "The remaining notes are on the crystal's structure and ground state.", "r²SCAN puts the magnetic metals Cr, Fe and Co too low in energy beside many of their compounds, so one that has been made can seem unstable, most of all where that element is among its competing phases.", "The magnetic orders were compared without spin–orbit coupling, which is strong on Ru, and can change which is lowest.", "r²SCAN can give a metal moments that are too large, or that the real one lacks, and can choose the wrong order."], "structure": {"cell": {"a": 3.805, "c": 3.783}, "sites": [["Cr", "1a", 0, 0, 0], ["Ru", "1c", 0.5, 0.5, 0], ["Ir", "2e", 0, 0.5, 0.5]], "relaxed_in": "r²SCAN", "starting_structure": "a calculated one from the Alexandria database"}, "values": {"sites": {"Ir": {"isomer_shift_mm_per_s": 1.01, "quadrupole_splitting_mm_per_s": -0.77, "Vzz_1e21_V_per_m2": -4.76, "asymmetry": 0.55, "Vzz_axis": "at right angles to c", "contact_hyperfine_field_T": null}}}, "ground_state": {"method": "r²SCAN", "program": "dft", "energy_above_hull_meV_per_atom": 21, "magnetic_order": "ferrimagnetic"}, "notes_on_the_results": {"notes": ["The parameters are for atoms at rest. Velocities are for the γ ray of 73 keV. The splitting has the sign of eQVzz, for the ground level's tabulated quadrupole moment Q of +751 mb (Stone, IAEA, INDC(NDS)-0833, 2021).", "At Ir the calculation gives a contact hyperfine field of −40.5 T, counted as positive along the crystal's net spin moment.", "By Löwdin's projections in the DFT code, Ir's d orbitals hold 7.85 electrons, and dxy + dx²−y² − (dxz + dyz)/2 − dz² is +0.06, with z along the axis of Vzz. These counts move charge from anions to cations, so they compare only between sites with like neighbours, and to about 0.03 electron. A positive imbalance makes Vzz more positive, but uneven p orbitals, which aren't counted, often outweigh it.", "The isomer shift is against Ir metal, from the density at the nucleus by a straight line that is fitted to the measured shifts of 7 sites. So few sites make the known error itself unsure, and five of them are complex ions, which we calculated in salts of our own choice."]}, "run_times": {"this_property": ["r²SCAN single point with electric field gradients (4 atoms, 17,640 k-points, spin-polarised): 91 s on 16 vCPUs (Intel Xeon).", "r²SCAN single point with electric field gradients on a coarser k-mesh as a check (4 atoms, 6,750 k-points, spin-polarised): 2.2 min on 4 vCPUs (Intel Xeon).", "r²SCAN single point (4 atoms, 3,920 k-points, spin-polarised): 86 s on 4 vCPUs (Intel Xeon).", "Together these used 39 vCPU-minutes."]}}